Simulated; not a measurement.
{"title": "Ca dissolved in W", "series": ["Ca in elemental metals, on the host's site", "Guests in W, on the host's site"], "method": "Plane-wave PAW DFT in our DFT code, in a neutral periodic cell of the ideal crystal, of fixed size, at 0 K, with no zero-point energy or spin–orbit coupling. The learned potential PET-OMat-S 1.0 proposed starting structures, and gives none of the values. r²SCAN relaxed them with quicker settings: a 2×2×2 k-mesh, a smearing of 0.2 eV, coarser grids, larger cores for a host's late metals, and plane waves that fade out around 390 eV. r²SCAN's energies are single points at those structures, on a 5×5×5 mesh (interpolated from a coarser one) with that cutoff at 390 eV and a search for lower electronic and magnetic states, and are extrapolated from a smearing of 0.1 eV to none. PBEsol, RPBE and optB86b-vdW gave single points on the coarse mesh, with spin only where r²SCAN has moments and with those structures stretched to each one's own lattice, and take r²SCAN's correction for the mesh.", "definitions": "A solution energy is that of putting one guest atom in the crystal, and is positive where that costs energy. The guest comes from face-centred cubic Ca. A removed host atom joins the host. A relaxation volume is by how much the defect would swell a free crystal, from the cell's pressure. The strain energy is roughly what that swelling would take off the solution energy, and hasn't been taken off. A route's highest saddle includes the making of any vacancy, and so is its activation energy in equilibrium, along its easiest direction. Routes and sites that aren't listed aren't compared, and may be lower.", "known_errors": "These solution energies haven't been checked against measurements. In metals, solutes' activation energies by vacancies were on average 6% off the measured ones, and their differences 74%. That misses our mark for the differences. In tests, a final mesh 1.6 times as dense moved 9 solution energies by 0.03 eV on average (0.9% of their size, and 0.06 eV at most). Cells of twice the size moved 15 solution energies by 0.05 eV on average (1.4% of their size, and 0.19 eV at most). VASP in our DFT code's place moved 9 solution energies by 0.01 eV on average (0.3% of their size, and 0.03 eV at most).", "host": {"name": "W", "structure": "body-centred cubic", "space_group": "Im-3m (229)", "r²SCAN lattice constants, Å": [3.169, 3.169, 3.169], "r²SCAN bulk modulus, GPa": 319, "supercell": "108 sites, at least 13.44 Å from their images"}, "sites": {"on the W site": {"solution energy, eV": {"r²SCAN": 3.56, "PBEsol": 3.09, "RPBE": 3.42, "optB86b-vdW": 2.89}, "agreement": "r²SCAN, PBEsol, RPBE and optB86b-vdW put it from 2.89 to 3.56 eV, a spread of 19% of r²SCAN's value.", "in r²SCAN": {"guest's nearest atoms' distances, Å": {"W": [2.81, 2.81, 2.81, 2.81, 2.81, 2.81, 2.81, 2.81, 3.18, 3.18, 3.18, 3.18, 3.18, 3.18]}, "guest's Bader charge, e": 1.06, "guest's Bader volume, Å³": 10.1, "guest's moment, μB": 0.0, "relaxation volume, Å³": 5.7, "those distances in the perfect crystal, Å": {"W": [2.74, 2.74, 2.74, 2.74, 2.74, 2.74, 2.74, 2.74, 3.17, 3.17, 3.17, 3.17, 3.17, 3.17]}, "guest's distance from the site, Å": 0.0, "largest move of a host atom, Å": 0.07, "strain energy of the fixed cell, eV": 0.02, "atoms around the guest (x y z from it, Å)": "W -1.62 -1.62 -1.62; W -1.62 -1.62 1.62; W 1.62 -1.62 -1.62; W -1.62 1.62 -1.62; W 1.62 -1.62 1.62; W -1.62 1.62 1.62; W 1.62 1.62 -1.62; W 1.62 1.62 1.62; W -3.18 0.00 0.00; W 0.00 0.00 -3.18; W 0.00 -3.18 0.00; W 3.18 0.00 0.00; W 0.00 3.18 0.00; W 0.00 0.00 3.18"}}}, "compared": {"each route's highest saddle over the guest on its lowest site, eV": {"by vacancies": {"r²SCAN": 5.05, "PBEsol": 4.85, "RPBE": 4.52, "optB86b-vdW": 4.7}}}, "run_times": ["r²SCAN relaxation of the perfect supercell, in our DFT code (108 atoms): 88 s on 16 vCPUs (AMD EPYC).", "r²SCAN single points at the full cutoff, on the fine mesh with a search for lower electronic states, and on the coarse mesh, in our DFT code (108 atoms): 677 s on 16 vCPUs (AMD EPYC).", "single points in PBEsol, RPBE, optB86b-vdW, in our DFT code (108 atoms): 211 s on 8 vCPUs (AMD EPYC).", "relaxations of a reference crystal or molecule in each functional, in our DFT code, 4 runs (1 to 4 atoms): 4 to 15 s each on 8 vCPUs (AMD EPYC, Intel Xeon 6975P-C).", "a search for single sites' forms with the learned potential PET-OMat-S 1.0, which only proposes structures (108 atoms): 51 s on 4 vCPUs (AMD EPYC).", "r²SCAN relaxations of one site, in our DFT code (108 atoms): 180 s on 8 vCPUs (AMD EPYC 9755).", "r²SCAN single points at the full cutoff, on the fine mesh with a search for lower electronic states, and on the coarse mesh, in our DFT code (108 atoms): 52 s on one H100.", "single points in PBEsol, RPBE, optB86b-vdW, in our DFT code (108 atoms): 11 s on one H100."]}